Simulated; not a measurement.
{"formula": "CaCo2Sn2", "space_group": "C2/m", "property": "band gap", "method": {"name": "HSE06, without phonons or spin–orbit coupling", "program": "dft", "known_error": "In our tests HSE06 closed several narrow gaps, of up to 0.3 eV, and an optical one of 0.75 eV. A zero can also be false where the real crystal has a lower symmetry."}, "notes": ["The remaining notes are on the crystal's structure and ground state.", "r²SCAN puts the magnetic metals Cr, Fe and Co too low in energy beside many of their compounds, so one that has been made can seem unstable, most of all where that element is among its competing phases.", "r²SCAN can give a metal moments that are too large, or that the real one lacks, and can choose the wrong order."], "caution": "The crystal's structure or ground state is in some doubt; see the notes after the results.", "structure": {"cell": {"a": 6.305, "b": 6.246, "c": 10.419, "beta": 92.25}, "sites": [["Ca", "4i", 0.2474, 0, 0.2431], ["Co", "4g", 0, 0.2246, 0], ["Co", "4i", 0.2625, 0, 0.6299], ["Sn", "4h", 0, 0.2483, 0.5], ["Sn", "4i", 0.2626, 0, 0.8749]], "relaxed_in": "r²SCAN", "starting_structure": "a calculated one from the Alexandria database"}, "values": {"band_gap_eV": 0.0}, "ground_state": {"method": "r²SCAN", "program": "dft", "energy_above_hull_meV_per_atom": 219, "band_gap_eV": 0.0, "band_gap_with_spin_orbit_eV": 0.0, "magnetic_order": "antiferromagnetic"}, "notes_on_the_results": {"notes": ["The remaining notes are on the crystal's structure and ground state.", "The crystal's relaxation began in space group P4/nmm with 10 atoms in the primitive cell, and didn't keep that symmetry.", "Another structure of this formula, one built by analogy with a form of CaCo₂Ge₂, in space group I4/mmm, lies 31 meV per atom below the crystal."]}, "run_times": {"this_property": ["HSE06 single point with band energies (20 atoms, 48 k-points, bands at 11 k-points, spin-polarised): 99 s on 32 vCPUs (AMD EPYC).", "HSE06 single point (20 atoms, 48 k-points, spin-polarised): 2.5 min on 32 vCPUs (AMD EPYC).", "Together these used 2.2 vCPU-hours."]}}